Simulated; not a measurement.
{"formula": "Ga2SnO4", "space_group": "Ama2", "property": "band gap under pressure", "method": {"name": "r²SCAN, from cells of slightly less and more volume with the shape and atoms relaxed, at 0 K", "program": "dft", "known_error": "In our tests of r²SCAN on nine mostly stiff crystals without moments, the gap's dE/d ln V was on average 1.0 eV from the measured one and its dE/dP 7 meV per GPa, though a soft crystal's error per GPa can be many times that."}, "notes": ["The slopes leave out spin–orbit coupling, which can change them.", "The remaining notes are on the crystal's structure and ground state.", "The gap in r²SCAN is typically 20 to 30% too narrow, by our tests."], "caution": "Some of these results are doubtful; see the notes after them.", "values": {"gap_slope_with_pressure_meV_per_GPa": null, "gap_slope_with_log_volume_eV": null, "least_direct_gap_slope_with_log_volume_eV": null, "hydrostatic_bulk_modulus_GPa": 59.5}, "structure": {"cell": {"a": 8.456, "b": 9.568, "c": 5.162}, "sites": [["Ga", "8c", 0.0514, 0.1704, 0], ["Sn", "4b", 0.25, 0.0469, 0.4752], ["O", "4a", 0, 0, 0.1324], ["O", "4b", 0.25, 0.1855, 0.158], ["O", "8c", 0.07, 0.1895, 0.647]], "relaxed_in": "r²SCAN", "starting_structure": "a calculated one, made by putting other elements into a structure from the Materials Project or the Crystallography Open Database and relaxing it with the learned potential PET-OMat"}, "ground_state": {"method": "r²SCAN", "program": "dft", "energy_above_hull_meV_per_atom": 69, "band_gap_eV": 3.49, "band_gap_with_spin_orbit_eV": 3.47, "magnetic_order": "none"}, "notes_on_the_results": {"notes": ["With 2% less and more volume (steps of 0.02 in ln V), and the shape and atoms relaxed, the pressure changes by +1.26 and −1.12 GPa, which is a bulk modulus of 59.5 GPa. Each 1% of volume changes a by 0.31%, b by 0.46% and c by 0.23%.", "The r²SCAN gap changes by −5 meV when squeezed and by −21 meV when stretched. Those make no single slope. The squeezed side alone gives a dE/d ln V of 0.25 eV and the stretched side −1.05, and neither counts as a result.", "The least direct gap changes by −35 meV when squeezed and by −9 meV when stretched. Those make no single slope. The squeezed side alone gives a dE/d ln V of 1.75 eV and the stretched side −0.43, and neither counts as a result."]}, "run_times": {"this_property": ["r²SCAN relaxation in a fixed cell, 6 runs (14 atoms, 180 k-points): from 13 s (4 steps) to 38 s (5 steps) on 16 vCPUs, summing to 2.1 min.", "r²SCAN single point with band energies, 3 runs (14 atoms, 48 k-points): from 24 s (bands at 42 k-points) to 24 s (bands at 43 k-points) on 4 vCPUs (AMD EPYC), summing to 72 s.", "Together these used 39 vCPU-minutes."]}}